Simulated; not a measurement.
{"film": "amorphous Y₂Si₂O₇", "guest": "Fe", "charge": "+2", "method": "Plane-wave PAW DFT in our DFT code, at Γ, in fixed periodic cells with one added atom of the guest. Many starts were proposed by a learned potential, and r²SCAN found every structure here, with a cutoff of 330 eV, coarse grids and a held total spin. Energies are single points at those structures, with a free spin and the program's search for lower electronic states, in r²SCAN, r²SCAN+rVV10 and PBEsol at 570 eV, and in HSE06 and DD-PBE0 at 510 eV. (The cutoffs are smooth, and the program's warnings quote their upper ends, 10% higher.) Another method may prefer another site, spin or path than r²SCAN's. DD-PBE0 is PBE0 with 1/ε∞ of exact exchange, here 0.32. A full shell with a wide gap was tested for a magnetic state only in r²SCAN. There is no spin–orbit coupling, and no thermal or zero-point term. A cell's highest filled and lowest empty Kohn–Sham levels are given where they lie at the guest, shifted for its images, which can put them outside the gap.", "cells": "The film is modelled by 5 periodic cells, with no surface, which were chosen from 8 for a low energy and a wide gap. They were quenched from the melt, with springs to keep hot anions from pairing: 5 by the learned potential NEP89, under 1 GPa, at a median of about 9 K/ps. The learned potential PET-MAD-S 1.6 then annealed each briefly and kept whichever of 210 or more local disturbances lowered it, and r²SCAN+rVV10 relaxed it to zero stress. This record uses 2 of them.", "check_against_measurements": "This film and charge haven't been checked. In the method's main check, which it missed, singly charged ions' barriers in SiO₂ and As₂Se₃ were about a quarter too low. Six looser comparisons were from 56% too low to 31% too high, and four disputed or doubtful measurements were missed by factors of 2 to 9.", "known_errors": "Cells' barriers scatter by a median 21% of their mean. A missed chain leaves a barrier too high, and a missed site too low. Searched twice as hard from another seed, 11 barriers under 2.8 eV moved by a mean of 7% (37% at worst). Higher ones are usually too high: 11 moved by a mean of 12% (39% at worst), mostly downwards. The RPA, at r²SCAN's structures, differed from 113 full shells' barriers by a mean of 4%, and VASP's r²SCAN from 14 barriers by 1%. In cells four times as large, 9 barriers at charge +1 moved by a mean of 1.4%, and 3 other saddles weren't found again. Real films have rarer and deeper traps, and other defects, than a few small cells do.", "film_alone": {"atoms_in_a_cell": {"O": 70, "Si": 20, "Y": 20}, "density_g_per_cm3": 4.04, "r²SCAN_permittivity_at_Γ_as_a_median_of_three_cells": {"static": 10.99, "optical": 3.09}, "gap_at_Γ_eV": {"r²SCAN": 4.9, "r²SCAN+rVV10": 4.79, "PBEsol": 4.26, "HSE06": 6.02, "DD-PBE0": 7.46}}, "definitions": "A cell's barrier is the highest top on the lowest chain of hops found that takes the guest from its lowest site to a site at least 10 Å away, and counts from the lowest site. The search, in r²SCAN, pulled the guest from the low sites in many directions, ran elastic bands between some of them, converged the saddles that mattered, and relaxed to both sides of each. The other methods were run only at the first site and r²SCAN's one or two highest tops, so they can miss their own highest. It's that atom's own barrier, with no field and no other defect. The charge is the whole cell's, and the barrier has no correction for its images. The film's strain energy is that of its atoms as they stand, with the guest taken away, over the untouched film. Its lasting change compares the last site with the first, each emptied and relaxed. Two of the film's atoms count as bonded up to 0.33 Å over their covalent radii's sum, unless both are Si, Ge, B or P and they share two or more N, O or C neighbours. A bond is listed as broken or made only if their distance also changes by over 0.5 Å, and a metal's contacts with metals, Si or Ge aren't listed.", "this_charge's_mean_energy_over_the_stablest_at_mid-gap_eV": {"r²SCAN": 0.0, "HSE06": 0.0}, "methods_spread_percent_of_r²SCAN's": 15, "methods_agree_on_the_cells'_order": true, "rates": {"about": "log₁₀ of the rate a second of such a move, from each method's mean barrier, with an assumed prefactor of 10¹³ a second, no field, and the film and the charge unchanged. An error of 0.2 eV is 1.5 powers of ten at 400 °C.", "100 °C": {"r²SCAN": -26.7, "r²SCAN+rVV10": -26.7, "PBEsol": -21.7, "HSE06": -27.4, "DD-PBE0": -27.8, "r²SCAN's_slowest_and_fastest_cells": [-29.6, -23.9]}, "400 °C": {"r²SCAN": -9.0, "r²SCAN+rVV10": -9.0, "PBEsol": -6.2, "HSE06": -9.4, "DD-PBE0": -9.6, "r²SCAN's_slowest_and_fastest_cells": [-10.6, -7.4]}}, "by_cell": {"cell 1": {"search": "5 paths that a learned potential proposed, 877 pulls (10 of them drawing together atoms of the film that had lost a bond) and 24 bands met 243 sites and 71 converged saddles, in 30,088 force calls, of which the last 7,468 gained little or nothing.", "r²SCAN": {"lowest_site": {"film's_bonds_changed": {"broken": {"Y–O": 8, "Si–O": 1}, "made": {"Y–O": 5, "Si–O": 1}}, "neighbours_Å": "O 1.94, O 1.97, O 2.18, O 2.27, O 2.29", "guest's_Bader_charge_e": 1.38, "cell's_moment_μB": 4.0, "guest's_Hirshfeld_moment_μB": 3.56, "highest_filled_level": {"over_the_film's_valence_edge_eV": 2.32, "share_on_the_guest": 0.89}, "lowest_empty_level": {"over_the_film's_valence_edge_eV": 3.87, "share_on_the_guest": 0.68}, "film's_strain_energy_eV": 2.89}, "highest_top": {"distance_from_the_lowest_site_Å": 8.2, "film's_bonds_changed_since_then": {"broken": {"Y–O": 18, "Si–O": 2}, "made": {"Y–O": 19, "Si–O": 2}}, "neighbours_Å": "O 1.90, O 2.03, O 2.26, O 2.35, O 2.36, O 2.57, Y 2.91", "guest's_Bader_charge_e": 1.4, "cell's_moment_μB": 4.0, "guest's_Hirshfeld_moment_μB": 3.56, "highest_filled_level": {"over_the_film's_valence_edge_eV": 1.25, "share_on_the_guest": 0.88}, "lowest_empty_level": {"over_the_film's_valence_edge_eV": 2.52, "share_on_the_guest": 0.81}, "film's_strain_energy_eV": 3.43, "atoms_within_3.6_Å_of_the_guest_xyz": "O -0.83 0.56 1.62; O -1.48 0.55 -1.28; O 0.04 2.24 -0.32; O 2.11 -0.90 0.52; O -0.16 -2.14 0.98; O 0.68 -0.84 -2.33; Si -0.85 2.06 -1.68; Y 1.11 -2.56 -0.82; Si 1.66 2.41 -0.08; O 1.90 1.83 1.41; Y 1.08 0.10 2.80; O 2.42 1.67 -1.25; Si -1.98 1.60 2.14; Y -1.82 -0.94 -2.93; Si -0.90 -2.54 2.38"}, "hops": [{"top_eV": 2.89, "neighbours_at_the_top_Å": "O 1.82, O 1.91, O 2.00", "next_site_eV": 1.79, "neighbours_there_Å": "O 1.84, O 2.09, O 2.11, O 2.13, O 2.23, O 2.51", "guest_moves_Å": 3.9, "film's_largest_move_Å": 2.7, "lesser_sites_passed": 4}, {"top_eV": 2.85, "neighbours_at_the_top_Å": "O 1.76, O 1.97, O 2.23, O 2.29, O 2.42, Y 2.81", "next_site_eV": 1.3, "neighbours_there_Å": "O 1.83, O 1.98, O 2.15, O 2.33", "guest_moves_Å": 3.9, "film's_largest_move_Å": 0.9}, {"top_eV": 2.41, "neighbours_at_the_top_Å": "O 1.95, O 2.05, O 2.06, O 2.13, O 2.50", "next_site_eV": 1.34, "neighbours_there_Å": "O 1.95, O 1.99, O 2.04, O 2.25, O 2.41", "guest_moves_Å": 1.6, "film's_largest_move_Å": 1.3, "lesser_sites_passed": 4}, {"top_eV": 2.69, "top_is": "the highest point of a pull or a band, as no saddle converged", "neighbours_at_the_top_Å": "O 1.79, O 1.96, O 2.00, Y 3.00", "next_site_eV": 1.39, "neighbours_there_Å": "O 1.90, O 1.94, O 2.10, O 2.11", "guest_moves_Å": 0.4, "film's_largest_move_Å": 2.1, "lesser_sites_passed": 1}, {"top_eV": 2.75, "neighbours_at_the_top_Å": "O 1.84, O 1.94, O 2.21, O 2.43", "next_site_eV": 1.96, "neighbours_there_Å": "O 1.82, O 1.92, O 1.93", "guest_moves_Å": 2.8, "film's_largest_move_Å": 0.7, "lesser_sites_passed": 2}, {"top_eV": 3.16, "neighbours_at_the_top_Å": "O 1.90, O 2.03, O 2.26, O 2.35, O 2.36, O 2.57, Y 2.91", "next_site_eV": 2.56, "neighbours_there_Å": "O 1.95, O 1.95, O 1.97, O 2.30", "guest_moves_Å": 4.4, "film's_largest_move_Å": 1.5, "lesser_sites_passed": 3}], "film's_bonds_changed_at_the_end": {"broken": {"Y–O": 20, "Si–O": 2}, "made": {"Y–O": 17, "Si–O": 2}}, "lasting_change_in_the_film_eV": -0.13}}, "cell 2": {"search": "6 paths that a learned potential proposed, 573 pulls (8 of them drawing together atoms of the film that had lost a bond) and 20 bands met 194 sites and 46 converged saddles, in 20,641 force calls, of which the last 4,196 gained little or nothing. It had gone on from a lower site that was found after it first ended.", "r²SCAN": {"lowest_site": {"film's_bonds_changed": {"broken": {"Y–O": 20, "Si–O": 1}, "made": {"Y–O": 20, "Si–O": 2}}, "neighbours_Å": "O 1.97, O 2.08, O 2.09, O 2.15, O 2.33", "guest's_Bader_charge_e": 1.47, "cell's_moment_μB": 4.0, "guest's_Hirshfeld_moment_μB": 3.62, "highest_filled_level": {"over_the_film's_valence_edge_eV": 2.0, "share_on_the_guest": 0.87}, "lowest_empty_level": {"over_the_film's_valence_edge_eV": 3.45, "share_on_the_guest": 0.84}, "film's_strain_energy_eV": 1.93, "atoms_within_3.6_Å_of_the_guest_xyz": "O 1.88 0.18 -0.57; O -1.77 0.07 -1.10; O 0.10 -1.93 -0.79; O 0.02 -0.71 2.03; O -0.64 1.91 1.17; O -0.14 2.29 -1.42; Si -0.58 3.00 -0.02; O -2.07 -2.11 1.09; Si -1.27 -1.60 2.41; Y -0.55 -1.34 -2.82; Si -3.24 0.25 -0.45; Si 2.88 1.40 -0.98; Y 1.14 0.95 3.08; Si 0.84 -3.33 -0.51; O 2.97 0.57 1.94"}, "highest_top": {"distance_from_the_lowest_site_Å": 10.0, "film's_bonds_changed_since_then": {"broken": {"Y–O": 4}, "made": {"Y–O": 4}}, "neighbours_Å": "O 1.84, O 1.97, O 1.98, Y 2.89", "guest's_Bader_charge_e": 1.33, "cell's_moment_μB": 4.0, "guest's_Hirshfeld_moment_μB": 3.54, "highest_filled_level": {"over_the_film's_valence_edge_eV": 0.08, "share_on_the_guest": 0.79}, "lowest_empty_level": {"over_the_film's_valence_edge_eV": 1.86, "share_on_the_guest": 0.82}, "film's_strain_energy_eV": 2.18, "atoms_within_3.6_Å_of_the_guest_xyz": "O -1.03 0.97 1.18; O 1.15 -1.19 -1.06; O -1.01 -0.17 -1.69; Si -0.27 -1.60 -1.91; O 0.61 2.13 -1.32; Si -2.48 0.21 1.30; Y 2.66 0.90 -0.70; O 0.46 -2.77 1.26; O -1.13 -2.70 -1.09; O 1.82 2.38 0.97; O 2.13 -1.10 2.15; O -3.22 -0.18 -0.08; O -2.32 -1.22 2.08; Y -0.18 3.14 1.35; Y -1.00 1.64 -2.96; Si 0.96 -2.15 2.68"}, "hops": [{"top_eV": 2.16, "top_is": "the highest point of a pull or a band, as no saddle converged", "neighbours_at_the_top_Å": "O 1.81, O 1.85, O 1.97", "next_site_eV": 0.66, "neighbours_there_Å": "O 1.96, O 1.97, O 2.03, O 2.17, O 2.31", "guest_moves_Å": 0.3, "film's_largest_move_Å": 1.7, "lesser_sites_passed": 1}, {"top_eV": 2.08, "neighbours_at_the_top_Å": "O 1.82, O 1.91, O 1.91, O 2.28, O 2.54", "next_site_eV": 1.51, "neighbours_there_Å": "O 1.90, O 1.93, O 1.95, O 1.95", "guest_moves_Å": 2.4, "film's_largest_move_Å": 1.7, "lesser_sites_passed": 1}, {"top_eV": 2.22, "neighbours_at_the_top_Å": "O 1.90, O 1.91, O 1.98, O 2.36, Y 2.66", "next_site_eV": 1.64, "neighbours_there_Å": "O 2.00, O 2.06, O 2.09, O 2.10, O 2.37", "guest_moves_Å": 3.0, "film's_largest_move_Å": 1.5, "lesser_sites_passed": 3}, {"top_eV": 2.35, "neighbours_at_the_top_Å": "O 1.91, O 2.04, O 2.04, O 2.30", "next_site_eV": 0.73, "neighbours_there_Å": "O 1.91, O 2.01, O 2.06, O 2.09", "guest_moves_Å": 3.1, "film's_largest_move_Å": 1.6, "lesser_sites_passed": 2}, {"top_eV": 2.23, "neighbours_at_the_top_Å": "O 1.93, O 2.02, O 2.26, O 2.43, Y 2.90", "next_site_eV": 1.92, "neighbours_there_Å": "O 1.98, O 2.00, O 2.06, O 2.28, O 2.42", "guest_moves_Å": 3.5, "film's_largest_move_Å": 1.2, "lesser_sites_passed": 4}, {"neighbours_at_the_top_Å": "O 1.84, O 1.97, O 1.98, Y 2.89", "next_site_eV": 2.39, "neighbours_there_Å": "O 1.89, O 1.91, O 1.96, O 2.21, Y 2.83", "guest_moves_Å": 1.9, "film's_largest_move_Å": 1.1, "lesser_sites_passed": 1}], "film's_bonds_changed_at_the_end": {"broken": {"Y–O": 3}, "made": {"Y–O": 4}}, "lasting_change_in_the_film_eV": -0.65}}}, "doubts": ["Some of these results are doubtful; see the notes after them."], "notes_on_the_results": {"doubts": ["In cell 2 a clearly lower chain goes 9.5 Å, so the barrier depends much on the distance that is asked."]}, "run_times": ["further relaxations at one charge, in r²SCAN at the searches' cutoff, in our DFT code, 2 runs (111 atoms): 144 to 150 s each on one H100.", "a stretch of the search for hops, in r²SCAN at the searches' cutoff, in our DFT code, 6 runs (111 atoms): 947 to 4,259 s each on one H100.", "searches for saddles and their ends with a learned potential, and not DFT, 4 runs (111 atoms): 315 to 462 s each on one shared H100.", "saddles from proposed paths, in r²SCAN at the searches' cutoff, in our DFT code, 2 runs (111 atoms): 149 to 274 s each on one H100.", "bands that could complete a lower chain, in r²SCAN at the searches' cutoff, in our DFT code, 3 runs (111 atoms): 44 to 159 s each on one H100.", "single points in r²SCAN, with the search for lower states, in our DFT code, 9 runs (110 to 111 atoms): 82 to 1,221 s each on 8 vCPUs (AMD EPYC 9755).", "single points in r²SCAN, then r²SCAN+rVV10, then PBEsol, with the search for lower states, in our DFT code, 4 runs (111 atoms): 356 to 548 s each on 8 vCPUs (AMD EPYC 9755).", "single points in HSE06, then DD-PBE0, with the search for lower states, in our DFT code, 4 runs (111 atoms): 40 to 62 s each on one H100.", "relaxations of the film with the guest taken out, in r²SCAN at the searches' cutoff, in our DFT code, 3 runs (110 atoms): 221 to 529 s each on 4 vCPUs (AMD EPYC 9755)."]}